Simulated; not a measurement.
{"formula": "Sc3FeZn2", "space_group": "P4/mmm", "property": "relaxed structure and formation energy", "method": {"name": "r²SCAN", "program": "dft", "known_error": "On magnetic metals in our tests, it missed measured formation enthalpies by 0.08 eV per atom and volumes by 2% on average. Its competing phases and elements may have used any of our builds. Put on one zero, their energies agreed within 0.13 meV per atom in nine of ten, but about one magnetic run in fifty ended in another state."}, "notes": ["A learned potential took the relaxation's first steps, and DFT finished it. No distortion of lower symmetry was looked for, except any that an order of spins or orbitals brings, so the crystal may be unstable against one.", "The hull is built from a list of measured and predicted phases of these elements, in the same method. Most of those were relaxed by a learned potential and then loosely by DFT, which in a few left the potential's cell as it was.", "In our tests the cohesive energies of 22 transition metals missed by 0.4 eV per atom on average, and a compound carries its elements' errors in proportion.", "The states at the Fermi level are averaged over about 0.1 eV.", "A label such as Sc1 counts that element's sites, in the structure's order.", "The formation energy is relative to hcp Sc (ferromagnetic in r²SCAN, unlike the real metal; the moments lower that metal by about 40 meV per Sc atom), ferromagnetic bcc Fe and hcp Zn.", "Our list of phases has no other structure of this formula, so none was compared.", "r²SCAN puts the magnetic metals Cr, Fe and Co too low in energy beside many of their compounds, so one that has been made can seem unstable, most of all where that element is among its competing phases. In our tests, the formation energies of CoSb, Co₂P, Zr₂Co, HfCo₂, FeGe, FeSi and Cr₃Si lay about 0.1 to 0.2 eV per atom above measured ones, but those of Pt's alloys with Cr or Fe (CrPt₃, FePt, FePt₃ and Fe₃Pt) lay about as far below.", "r²SCAN can give a metal moments that are too large, or that the real one lacks, and can choose the wrong order."], "caution": "Some of these results are doubtful; see the notes after them.", "structure": {"cell": {"a": 3.271, "c": 10.034}, "sites": [["Sc", "1a", 0, 0, 0], ["Sc", "2g", 0, 0, 0.3452], ["Fe", "1d", 0.5, 0.5, 0.5], ["Zn", "2h", 0.5, 0.5, 0.1719]], "relaxed_in": "r²SCAN", "before_relaxation": {"source": "a calculated one from the Alexandria database", "space_group": "P4/mmm", "cell": {"a": 3.214, "c": 10.209}, "sites": [["Sc", "1a", 0, 0, 0], ["Sc", "2g", 0, 0, 0.3552], ["Fe", "1d", 0.5, 0.5, 0.5], ["Zn", "2h", 0.5, 0.5, 0.1757]]}}, "values": {"formation_energy_eV_per_atom": -0.252, "energy_above_hull_meV_per_atom": 67, "cohesive_energy_eV_per_atom": 3.53, "band_gap_eV": 0.0, "states_at_fermi_level_per_eV_per_atom": 0.89, "unenhanced_sommerfeld_coefficient_mJ_per_K2_per_mol_of_atoms": 2.1, "density_g_per_cm3": 4.97, "volume_Å3_per_atom": 17.9, "magnetic_order": "ferromagnetic", "kind_of_order_is_decided_in_this_method": false, "net_moment_μB_per_formula_unit": 0.85, "dimensions_of_bonding": 3, "is_polar": false, "nearest_neighbours_Å": {"Sc–Fe": 2.79, "Sc–Zn": 2.89}, "neighbours": {"Sc1": "8 Zn at 2.89 Å and 6 Sc (4 at 3.27 and 2 at 3.46 Å)", "Sc2": "4 Fe at 2.79 Å, 4 Zn at 2.89 Å and 6 Sc (1 at 3.11, 4 at 3.27 and 1 at 3.46 Å)", "Fe": "8 Sc at 2.79 Å, 4 Fe at 3.27 Å and 2 Zn at 3.29 Å", "Zn": "8 Sc at 2.89 Å, 4 Zn at 3.27 Å and 1 Fe at 3.29 Å"}, "lowest_mixture_of_other_formulas": [{"formula": "ScZn", "space_group": "Pm-3m", "share_of_atoms": 0.5, "formation_energy_eV_per_atom": -0.407, "structure_is_from": "the Materials Project"}, {"formula": "ScFe2", "space_group": "Fd-3m", "share_of_atoms": 0.25, "formation_energy_eV_per_atom": -0.164, "structure_is_from": "the Materials Project"}, {"formula": "Sc2Zn", "space_group": "Pnma", "share_of_atoms": 0.25, "formation_energy_eV_per_atom": -0.295, "structure_is_from": "OQMD"}], "energy_above_that_mixture_meV_per_atom": 67}, "notes_on_the_results": {"notes": ["The magnetic order is undecided, since the lowest states are too close to rank with confidence."]}, "run_times": {"relaxation_and_ground_state": ["The learned potential PET-OMat, first guess at the structure, which DFT may not use (6 atoms): 16 s on 4 vCPUs (AMD EPYC).", "r²SCAN single point, 2 runs (6 atoms, spin-polarised): 14 s (100 k-points) and 32 s (392 k-points, light settings) on 4 vCPUs (AMD EPYC).", "r²SCAN single point (24 atoms, 108 k-points, spin-polarised, light settings): 34 s on 16 vCPUs (AMD EPYC).", "r²SCAN relaxation, 2 runs (spin-polarised): 15 s (6 atoms, 384 k-points, 7 steps) and 16 s (12 atoms, 196 k-points, 5 steps) on 16 vCPUs (AMD EPYC).", "r²SCAN relaxation (6 atoms, 384 k-points, 5 steps): 16 s on 4 vCPUs (AMD EPYC).", "r²SCAN single point, 10 runs: from 8 s (6 atoms, 392 k-points, light settings) to 40 s (6 atoms, 968 k-points, spin-polarised) on 4 vCPUs, summing to 3.5 min.", "r²SCAN single point, 4 runs (spin-polarised): from 10 s (12 atoms, 200 k-points, light settings) to 28 s (24 atoms, 128 k-points, light settings) on 16 vCPUs (AMD EPYC), summing to 73 s.", "r²SCAN single point with band energies (6 atoms, 968 k-points, bands at 205 k-points, spin-polarised): 12 s on 16 vCPUs (AMD EPYC).", "Together these used 59 vCPU-minutes."]}}